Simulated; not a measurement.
{"series": "H at the O vacancy of amorphous HfO₂ in a stack of amorphous HfO₂ on amorphous InGaZn₄O₇, by its depth at interface 1, amorphous InGaZn₄O₇ under amorphous HfO₂", "what_changes": "its depth, and with it the local bonds and strain, which differ from site to site", "about": "These values are gathered from the members' own records, and the series may have further members that aren't given here. A pair of members is compared in the methods that have both. The methods disagree on it if two put it in opposite orders, each by more than any stated margin, and it's otherwise too close to tell if one is within that margin. Signs are counted likewise. A percentage is null where the mean size is within the margin. Agreement between methods doesn't show that they're right.", "quantities": [{"quantity": "the binding energy against the free atoms or radicals, in eV, with the Fermi level at mid-gap in amorphous InGaZn₄O₇", "methods_and_checks": ["Plane-wave PAW DFT, with waves that fade out about a cutoff of 510 eV and end at 561, the one k-point (¼, ¼, ¼) and 0.01 eV of Gaussian smearing. The meta-GGA r²SCAN and the screened hybrid HSE06 each relaxed all the atoms, at a fixed lattice. The learned potential PET-MAD proposed the forms. Each defect is in its lowest held charge, and a group such as OH is whole unless a note says otherwise. A layer's band edges are calculated apart, in the same functional on a k-mesh, and lined up by the potential at its inner atoms. They are the bulk material's, and lack a thin layer's confinement, though a monolayer's are those of the lone sheet. A crystal's have r²SCAN's shift from spin–orbit coupling, which nothing else has, and a glass's lie in the tails of its bands. Against 10 measured activation energies of H₂'s reaction with dangling bonds and of the H's loss, with zero-point terms, HSE06 was 0.35 eV off on average (16% of their size). That missed our marks, but beat predicting no change between like cases. The others' mean misses were: HISS 0.36 eV (17%), r²SCAN 0.39 eV (18%). At the Si and Ge of a channel, its barriers counted from H₂ in the gas were on average 0.33 eV too low (21%), and its energies to free an H atom 0.48 eV too high (18%). Some of the measured barriers count from H₂ dissolved in the oxide, which could move that first error by 0.1 eV (6%) either way. Those are all in Si, SiGe, SiC or SiO₂, and no other material's, passivant's or step's energy was checked. r²SCAN's anharmonic X–H stretches were on average 2.6% from 12 measured ones, some of them on free surfaces. That failed our check, as it did no better between like cases than predicting no change. Against 10 measured levels of dangling bonds at Si and SiC under SiO₂, HSE06 was 0.58 eV off on average (28% of the gap). That failed our check, as it did no better between like cases than predicting no change. On Si its +1/0 levels were on average 0.31 eV too low (28%), and its 0/−1 levels 0.13 eV too high (12%). On SiC those of a C adatom over a second-layer C, which may not be the measured centre, were 2.01 eV too high (62%). Against 46 measured levels of main-group defects in bulk crystals, placed in the middle of such stacks' channels, HSE06 gave a value for 43, and was 0.13 eV off on average (7% of the gap). That missed our marks, but beat predicting no change between like cases. Against 24 measured levels of transition metals placed likewise, HSE06 was 0.18 eV off on average (13% of the gap). That passed our check. Against 9 measured levels in insulators, which are less surely assigned, HSE06 gave a value for 7, and was 0.54 eV off on average (8% of the insulator's calculated gap), mostly too low. That missed our marks, but beat predicting no change between like cases. Against 36 measured valence offsets at insulators, HSE06 was 0.73 eV off on average (36% of their size), mostly too low. That missed our marks, but beat predicting no change between like cases. HSE06's isotropic hyperfine couplings were a median of 22% from 9 measured ones. That missed our marks, but beat predicting no change between like cases."], "members": [{"member": "at a depth of 0.2 Å (O236, which was bonded to two Hf and one Zn)", "note": "At mid-gap HSE06 has the charge +2 when bare, and +3 with the passivant. In HSE06's charge +3 the passivant has left the vacancy's neighbours, and bonds only to O238. The vacancy has itself moved or spread, so that charge's energies and levels include a rearrangement, which the bare defect's may lack. In HSE06's charge +1 the passivated vacancy has moved or spread, by the test that the bare one has. Such a charge's energies and levels include that rearrangement. Bare: In HSE06's charge +2 every held start rebonded, so that the defect left the site at which it was made, or spread into the glass. A level to a charge that stayed includes that rearrangement, which needn't be undone when the carrier returns. Bare: In HSE06's charge +1 the stack has rebonded well beyond the defect, and an atom over 5 Å away has moved by over 1 Å. Its energy and levels include that rearrangement. With the passivant: In HSE06 these atoms have left their sites in the clean stack, by up to 4.0 Å: in charge +3 and +1, O131. The energies and levels of such a charge include that rearrangement. With the passivant: In HSE06's charge +3 and +1 the stack has rebonded well beyond the defect, and an atom over 5 Å away has moved by over 1 Å. Its energy and levels include that rearrangement.", "HSE06": 3.79, "HISS": 3.96, "r²SCAN": 3.45}, {"member": "at a depth of 1.0 Å (O191, which was bonded to two Hf and one Zn)", "note": "At mid-gap HSE06 has the charge +2 when bare, and +3 with the passivant. In HSE06's charge +3 the passivant has left the vacancy's neighbours, and bonds only to O241. The vacancy has itself moved or spread, so that charge's energies and levels include a rearrangement, which the bare defect's may lack. In HSE06's charge +1 the passivated vacancy has moved or spread, by the test that the bare one has. Such a charge's energies and levels include that rearrangement. Bare: In HSE06's charge +2 every held start rebonded, so that the defect left the site at which it was made, or spread into the glass. A level to a charge that stayed includes that rearrangement, which needn't be undone when the carrier returns. With the passivant: In HSE06 these atoms have left their sites in the clean stack, by up to 1.8 Å: in charge +3, O80 and O241; in charge +1, O80. The energies and levels of such a charge include that rearrangement.", "HSE06": 3.89, "HISS": 4.08, "r²SCAN": 3.56}, {"member": "at a depth of 1.8 Å (O238, which was bonded to three Hf)", "note": "At mid-gap HSE06 has the charge +2 when bare, and +3 with the passivant. In HSE06's charge +3 the passivant has left the vacancy's neighbours, and bonds only to O245. That charge's energies and levels are those of the open vacancy with the passivant beside it. In HSE06's charge +2 the passivated vacancy has moved or spread, by the test that the bare one has. Such a charge's energies and levels include that rearrangement. Bare: In HSE06's charge +2 every held start rebonded, so that the defect left the site at which it was made, or spread into the glass. With the passivant: In HSE06 these atoms have left their sites in the clean stack, by up to 2.6 Å: in charge +2, H264; in charge +1, O70, O115 and O139. The energies and levels of such a charge include that rearrangement. With the passivant: In HSE06's charge +1 the stack has rebonded well beyond the defect, and an atom over 5 Å away has moved by over 1 Å. Its energy and levels include that rearrangement.", "HSE06": 4.15, "HISS": 4.35, "r²SCAN": 3.82}, {"member": "at a depth of 5.4 Å (O96, which was bonded to three Hf)", "note": "At mid-gap HSE06 has the charge +2 when bare, and +3 with the passivant. In HSE06's charge +3 the passivant has left the vacancy's neighbours, and bonds only to O262. The vacancy has itself moved or spread, so that charge's energies and levels include a rearrangement, which the bare defect's may lack. Bare: In HSE06's charge +2 every held start rebonded, so that the defect left the site at which it was made, or spread into the glass. A level to a charge that stayed includes that rearrangement, which needn't be undone when the carrier returns. With the passivant: In HSE06's charge +3 every held start rebonded, so that the defect left the site at which it was made, or spread into the glass. A level to a charge that stayed includes that rearrangement, which needn't be undone when the carrier returns. With the passivant: In charge +3 the atoms ended in different forms in HSE06 and r²SCAN, so part of their difference is one of structure.", "HSE06": 4.67, "HISS": 4.9, "r²SCAN": 4.14}], "agreement": {"margin": 0.05, "all methods": {"on_each_member's_sign": {"agree": 4, "disagree": 0}, "on_each_pair's_order": {"agree": 6, "disagree": 0}}, "HISS against HSE06": {"on_each_member's_sign": {"agree": 4, "disagree": 0}, "on_each_pair's_order": {"agree": 6, "disagree": 0}, "mean_difference": 0.197, "mean_absolute_difference_as_percent_of_the_mean_size": 4.8, "mean_absolute_difference_in_changes_between_members_as_percent_of_their_mean_size": 6.6}, "r²SCAN against HSE06": {"on_each_member's_sign": {"agree": 4, "disagree": 0}, "on_each_pair's_order": {"agree": 6, "disagree": 0}, "mean_difference": -0.383, "mean_absolute_difference_as_percent_of_the_mean_size": 9.3, "mean_absolute_difference_in_changes_between_members_as_percent_of_their_mean_size": 21.0}}}, {"quantity": "the energy that passivation takes up, in eV, with atoms exchanged with their elements and the Fermi level at mid-gap in amorphous InGaZn₄O₇", "methods_and_checks": ["Plane-wave PAW DFT, with waves that fade out about a cutoff of 510 eV and end at 561, the one k-point (¼, ¼, ¼) and 0.01 eV of Gaussian smearing. The meta-GGA r²SCAN and the screened hybrid HSE06 each relaxed all the atoms, at a fixed lattice. The learned potential PET-MAD proposed the forms. Each defect is in its lowest held charge, and a group such as OH is whole unless a note says otherwise. A layer's band edges are calculated apart, in the same functional on a k-mesh, and lined up by the potential at its inner atoms. They are the bulk material's, and lack a thin layer's confinement, though a monolayer's are those of the lone sheet. A crystal's have r²SCAN's shift from spin–orbit coupling, which nothing else has, and a glass's lie in the tails of its bands. Against 10 measured activation energies of H₂'s reaction with dangling bonds and of the H's loss, with zero-point terms, HSE06 was 0.35 eV off on average (16% of their size). That missed our marks, but beat predicting no change between like cases. The others' mean misses were: HISS 0.36 eV (17%), r²SCAN 0.39 eV (18%). At the Si and Ge of a channel, its barriers counted from H₂ in the gas were on average 0.33 eV too low (21%), and its energies to free an H atom 0.48 eV too high (18%). Some of the measured barriers count from H₂ dissolved in the oxide, which could move that first error by 0.1 eV (6%) either way. Those are all in Si, SiGe, SiC or SiO₂, and no other material's, passivant's or step's energy was checked. r²SCAN's anharmonic X–H stretches were on average 2.6% from 12 measured ones, some of them on free surfaces. That failed our check, as it did no better between like cases than predicting no change. Against 10 measured levels of dangling bonds at Si and SiC under SiO₂, HSE06 was 0.58 eV off on average (28% of the gap). That failed our check, as it did no better between like cases than predicting no change. On Si its +1/0 levels were on average 0.31 eV too low (28%), and its 0/−1 levels 0.13 eV too high (12%). On SiC those of a C adatom over a second-layer C, which may not be the measured centre, were 2.01 eV too high (62%). Against 46 measured levels of main-group defects in bulk crystals, placed in the middle of such stacks' channels, HSE06 gave a value for 43, and was 0.13 eV off on average (7% of the gap). That missed our marks, but beat predicting no change between like cases. Against 24 measured levels of transition metals placed likewise, HSE06 was 0.18 eV off on average (13% of the gap). That passed our check. Against 9 measured levels in insulators, which are less surely assigned, HSE06 gave a value for 7, and was 0.54 eV off on average (8% of the insulator's calculated gap), mostly too low. That missed our marks, but beat predicting no change between like cases. Against 36 measured valence offsets at insulators, HSE06 was 0.73 eV off on average (36% of their size), mostly too low. That missed our marks, but beat predicting no change between like cases. HSE06's isotropic hyperfine couplings were a median of 22% from 9 measured ones. That missed our marks, but beat predicting no change between like cases."], "members": [{"member": "at a depth of 0.2 Å (O236, which was bonded to two Hf and one Zn)", "note": "At mid-gap HSE06 has the charge +2 when bare, and +3 with the passivant. In HSE06's charge +3 the passivant has left the vacancy's neighbours, and bonds only to O238. The vacancy has itself moved or spread, so that charge's energies and levels include a rearrangement, which the bare defect's may lack. In HSE06's charge +1 the passivated vacancy has moved or spread, by the test that the bare one has. Such a charge's energies and levels include that rearrangement. Bare: In HSE06's charge +2 every held start rebonded, so that the defect left the site at which it was made, or spread into the glass. A level to a charge that stayed includes that rearrangement, which needn't be undone when the carrier returns. Bare: In HSE06's charge +1 the stack has rebonded well beyond the defect, and an atom over 5 Å away has moved by over 1 Å. Its energy and levels include that rearrangement. With the passivant: In HSE06 these atoms have left their sites in the clean stack, by up to 4.0 Å: in charge +3 and +1, O131. The energies and levels of such a charge include that rearrangement. With the passivant: In HSE06's charge +3 and +1 the stack has rebonded well beyond the defect, and an atom over 5 Å away has moved by over 1 Å. Its energy and levels include that rearrangement.", "HSE06": -1.52, "HISS": -1.7, "r²SCAN": -1.11}, {"member": "at a depth of 1.0 Å (O191, which was bonded to two Hf and one Zn)", "note": "At mid-gap HSE06 has the charge +2 when bare, and +3 with the passivant. In HSE06's charge +3 the passivant has left the vacancy's neighbours, and bonds only to O241. The vacancy has itself moved or spread, so that charge's energies and levels include a rearrangement, which the bare defect's may lack. In HSE06's charge +1 the passivated vacancy has moved or spread, by the test that the bare one has. Such a charge's energies and levels include that rearrangement. Bare: In HSE06's charge +2 every held start rebonded, so that the defect left the site at which it was made, or spread into the glass. A level to a charge that stayed includes that rearrangement, which needn't be undone when the carrier returns. With the passivant: In HSE06 these atoms have left their sites in the clean stack, by up to 1.8 Å: in charge +3, O80 and O241; in charge +1, O80. The energies and levels of such a charge include that rearrangement.", "HSE06": -1.62, "HISS": -1.82, "r²SCAN": -1.23}, {"member": "at a depth of 1.8 Å (O238, which was bonded to three Hf)", "note": "At mid-gap HSE06 has the charge +2 when bare, and +3 with the passivant. In HSE06's charge +3 the passivant has left the vacancy's neighbours, and bonds only to O245. That charge's energies and levels are those of the open vacancy with the passivant beside it. In HSE06's charge +2 the passivated vacancy has moved or spread, by the test that the bare one has. Such a charge's energies and levels include that rearrangement. Bare: In HSE06's charge +2 every held start rebonded, so that the defect left the site at which it was made, or spread into the glass. With the passivant: In HSE06 these atoms have left their sites in the clean stack, by up to 2.6 Å: in charge +2, H264; in charge +1, O70, O115 and O139. The energies and levels of such a charge include that rearrangement. With the passivant: In HSE06's charge +1 the stack has rebonded well beyond the defect, and an atom over 5 Å away has moved by over 1 Å. Its energy and levels include that rearrangement."}, {"member": "at a depth of 5.4 Å (O96, which was bonded to three Hf)", "note": "At mid-gap HSE06 has the charge +2 when bare, and +3 with the passivant. In HSE06's charge +3 the passivant has left the vacancy's neighbours, and bonds only to O262. The vacancy has itself moved or spread, so that charge's energies and levels include a rearrangement, which the bare defect's may lack. Bare: In HSE06's charge +2 every held start rebonded, so that the defect left the site at which it was made, or spread into the glass. A level to a charge that stayed includes that rearrangement, which needn't be undone when the carrier returns. With the passivant: In HSE06's charge +3 every held start rebonded, so that the defect left the site at which it was made, or spread into the glass. A level to a charge that stayed includes that rearrangement, which needn't be undone when the carrier returns. With the passivant: In charge +3 the atoms ended in different forms in HSE06 and r²SCAN, so part of their difference is one of structure.", "HSE06": -2.4, "HISS": -2.63, "r²SCAN": -1.81}]}, {"quantity": "the level +3/+1 with the passivant, in eV over the valence edge of amorphous InGaZn₄O₇", "methods_and_checks": ["Plane-wave PAW DFT, with waves that fade out about a cutoff of 510 eV and end at 561, the one k-point (¼, ¼, ¼) and 0.01 eV of Gaussian smearing. The meta-GGA r²SCAN and the screened hybrid HSE06 each relaxed all the atoms, at a fixed lattice. The learned potential PET-MAD proposed the forms. Each defect is in its lowest held charge, and a group such as OH is whole unless a note says otherwise. A layer's band edges are calculated apart, in the same functional on a k-mesh, and lined up by the potential at its inner atoms. They are the bulk material's, and lack a thin layer's confinement, though a monolayer's are those of the lone sheet. A crystal's have r²SCAN's shift from spin–orbit coupling, which nothing else has, and a glass's lie in the tails of its bands. Against 10 measured activation energies of H₂'s reaction with dangling bonds and of the H's loss, with zero-point terms, HSE06 was 0.35 eV off on average (16% of their size). That missed our marks, but beat predicting no change between like cases. The others' mean misses were: HISS 0.36 eV (17%), r²SCAN 0.39 eV (18%). At the Si and Ge of a channel, its barriers counted from H₂ in the gas were on average 0.33 eV too low (21%), and its energies to free an H atom 0.48 eV too high (18%). Some of the measured barriers count from H₂ dissolved in the oxide, which could move that first error by 0.1 eV (6%) either way. Those are all in Si, SiGe, SiC or SiO₂, and no other material's, passivant's or step's energy was checked. r²SCAN's anharmonic X–H stretches were on average 2.6% from 12 measured ones, some of them on free surfaces. That failed our check, as it did no better between like cases than predicting no change. Against 10 measured levels of dangling bonds at Si and SiC under SiO₂, HSE06 was 0.58 eV off on average (28% of the gap). That failed our check, as it did no better between like cases than predicting no change. On Si its +1/0 levels were on average 0.31 eV too low (28%), and its 0/−1 levels 0.13 eV too high (12%). On SiC those of a C adatom over a second-layer C, which may not be the measured centre, were 2.01 eV too high (62%). Against 46 measured levels of main-group defects in bulk crystals, placed in the middle of such stacks' channels, HSE06 gave a value for 43, and was 0.13 eV off on average (7% of the gap). That missed our marks, but beat predicting no change between like cases. Against 24 measured levels of transition metals placed likewise, HSE06 was 0.18 eV off on average (13% of the gap). That passed our check. Against 9 measured levels in insulators, which are less surely assigned, HSE06 gave a value for 7, and was 0.54 eV off on average (8% of the insulator's calculated gap), mostly too low. That missed our marks, but beat predicting no change between like cases. Against 36 measured valence offsets at insulators, HSE06 was 0.73 eV off on average (36% of their size), mostly too low. That missed our marks, but beat predicting no change between like cases. HSE06's isotropic hyperfine couplings were a median of 22% from 9 measured ones. That missed our marks, but beat predicting no change between like cases."], "members": [{"member": "at a depth of 0.2 Å (O236, which was bonded to two Hf and one Zn)", "note": "In HSE06's charge +3 the passivant has left the vacancy's neighbours, and bonds only to O238. The vacancy has itself moved or spread, so that charge's energies and levels include a rearrangement, which the bare defect's may lack. In HSE06's charge +1 the passivated vacancy has moved or spread, by the test that the bare one has. Such a charge's energies and levels include that rearrangement. Bare: In HSE06's charge +2 every held start rebonded, so that the defect left the site at which it was made, or spread into the glass. A level to a charge that stayed includes that rearrangement, which needn't be undone when the carrier returns. Bare: In HSE06's charge +1 the stack has rebonded well beyond the defect, and an atom over 5 Å away has moved by over 1 Å. Its energy and levels include that rearrangement. With the passivant: In HSE06 these atoms have left their sites in the clean stack, by up to 4.0 Å: in charge +3 and +1, O131. The energies and levels of such a charge include that rearrangement. With the passivant: In HSE06's charge +3 and +1 the stack has rebonded well beyond the defect, and an atom over 5 Å away has moved by over 1 Å. Its energy and levels include that rearrangement.", "HSE06": 3.4, "HISS": 4.01, "TASK": 2.64, "r²SCAN": 2.42}, {"member": "at a depth of 1.0 Å (O191, which was bonded to two Hf and one Zn)", "note": "In HSE06's charge +3 the passivant has left the vacancy's neighbours, and bonds only to O241. The vacancy has itself moved or spread, so that charge's energies and levels include a rearrangement, which the bare defect's may lack. In HSE06's charge +1 the passivated vacancy has moved or spread, by the test that the bare one has. Such a charge's energies and levels include that rearrangement. Bare: In HSE06's charge +2 every held start rebonded, so that the defect left the site at which it was made, or spread into the glass. A level to a charge that stayed includes that rearrangement, which needn't be undone when the carrier returns. With the passivant: In HSE06 these atoms have left their sites in the clean stack, by up to 1.8 Å: in charge +3, O80 and O241; in charge +1, O80. The energies and levels of such a charge include that rearrangement.", "HSE06": 2.88, "HISS": 3.46, "TASK": 1.97, "r²SCAN": 1.91}, {"member": "at a depth of 1.8 Å (O238, which was bonded to three Hf)", "note": "In HSE06's charge +3 the passivant has left the vacancy's neighbours, and bonds only to O245. That charge's energies and levels are those of the open vacancy with the passivant beside it. In HSE06's charge +2 the passivated vacancy has moved or spread, by the test that the bare one has. Such a charge's energies and levels include that rearrangement. Bare: In HSE06's charge +2 every held start rebonded, so that the defect left the site at which it was made, or spread into the glass. With the passivant: In HSE06 these atoms have left their sites in the clean stack, by up to 2.6 Å: in charge +2, H264; in charge +1, O70, O115 and O139. The energies and levels of such a charge include that rearrangement. With the passivant: In HSE06's charge +1 the stack has rebonded well beyond the defect, and an atom over 5 Å away has moved by over 1 Å. Its energy and levels include that rearrangement."}, {"member": "at a depth of 5.4 Å (O96, which was bonded to three Hf)", "note": "In HSE06's charge +3 the passivant has left the vacancy's neighbours, and bonds only to O262. The vacancy has itself moved or spread, so that charge's energies and levels include a rearrangement, which the bare defect's may lack. Bare: In HSE06's charge +2 every held start rebonded, so that the defect left the site at which it was made, or spread into the glass. A level to a charge that stayed includes that rearrangement, which needn't be undone when the carrier returns. With the passivant: In HSE06's charge +3 every held start rebonded, so that the defect left the site at which it was made, or spread into the glass. A level to a charge that stayed includes that rearrangement, which needn't be undone when the carrier returns. With the passivant: In charge +3 the atoms ended in different forms in HSE06 and r²SCAN, so part of their difference is one of structure.", "HSE06": 3.86, "HISS": 4.49, "TASK": 2.96, "r²SCAN": 2.77}]}]}